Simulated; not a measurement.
{"formula": "La2O3", "space_group": "P-3m1", "property": "relaxed structure and ground state", "method": {"name": "optB86b-vdW", "program": "VASP 6.6.1", "in_general": "The crystal is relaxed with density functional theory in VASP, a plane-wave PAW code, using optB86b-vdW, a nonlocal van der Waals functional, with spin. DFT starts from a learned potential's guess (PET-MAD or PET-OMat) where that lies near the starting structure, and from the starting structure too where the guess goes far. A few collinear magnetic orders are tried wherever a moment survives, and the relaxation keeps the starting symmetry unless such an order lowers it. All this is at 0 K, for perfectly ordered crystals, without zero-point energy, spin–orbit coupling or a Hubbard U. VASP gives the energies, forces and stresses, and our own optimiser moves the atoms and the cell, with the stress corrected for the finite cutoff."}, "values": {"volume_Å3_per_atom": 16.23, "density_g_per_cm3": 6.67, "formation_energy_eV_per_atom": -3.605, "band_gap_eV": 3.81, "least_direct_gap_eV": 3.92, "magnetic_order": "none"}, "structure": {"cell": {"a": 3.926, "c": 6.081}, "sites": [["La", "2d", "1/3", "2/3", 0.2453], ["O", "1a", 0, 0, 0], ["O", "2d", "1/3", "2/3", 0.6461]], "relaxed_in": "optB86b-vdW", "starting_structure": "a calculated one from the Materials Project", "before_relaxation": {"space_group": "P-3m1", "cell": {"a": 3.931, "c": 6.112}, "sites": [["La", "2d", "1/3", "2/3", 0.2462], ["O", "1a", 0, 0, 0], ["O", "2d", "1/3", "2/3", 0.6459]]}}, "notes_on_the_results": {"notes": ["Relaxed La₂O₃: space group P-3m1, 5 atoms in the primitive cell, 16.23 Å³ per atom, 6.67 g/cm³", "Neighbours: La has 7 O (3 at 2.36, 1 at 2.44 and 3 at 2.71 Å). O1 has 6 La at 2.71 Å. O2 has 4 La (3 at 2.36 and 1 at 2.44 Å). The shortest La–La distance is 3.75 Å.", "Formation energy: −3.605 eV per atom, from double hcp La (space group P6_3/mmc) and O₂ molecules.", "Magnetism: no moments survive from a start with parallel spins.", "Band gap (optB86b-vdW): 3.81 eV, indirect, from L to K. The least direct gap is 3.92 eV, at K."]}, "run_times": {"this_calculation": ["VASP, optB86b-vdW single point, 2 runs (5 atoms): 39 s (288 k-points) and 58 s (75 k-points, spin-polarised, light settings) on 16 vCPUs (AMD EPYC).", "The learned potential PET-OMat, finite-difference Hessian to precondition DFT's relaxation (5 atoms): 14 s on 4 vCPUs (AMD EPYC).", "VASP, optB86b-vdW relaxation (5 atoms, 75 k-points, 3 steps): 54 s on 16 vCPUs (AMD EPYC).", "VASP, optB86b-vdW single point with band energies (5 atoms, 144 k-points, bands at 204 k-points): 1.7 min on 16 vCPUs (AMD EPYC).", "Together these used 68 vCPU-minutes."]}}